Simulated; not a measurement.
{"material": "amorphous Hf₄₈Y₃₃Si₁₉ oxide", "nominal_atomic_percent": {"Hf": 16.93, "O": 64.73, "Si": 6.7, "Y": 11.64}, "how_its_cells_were_made": "The learned potential PET-MAD-S 1.6 cooled 6 melts of about 100 atoms (starting temperature 4300 to 4500 K) at 95 to 99 K/ps, with its pressure corrected to DFT's, to 45% of their starting temperature, and then to 300 K in a few ps. VASP, in r²SCAN+rVV10 without spin, then relaxed each glass's atoms and volume at 0 K. Springs kept the hot anions from pairing. So fast a quench leaves more disorder than a real glass has, and the composition may really crystallise or unmix.", "cell": "Number 1 of 6. One cell's values scatter about the glass's.", "atoms_in_the_cell": {"Hf": 17, "O": 66, "Si": 7, "Y": 12}, "structure": {"method": "A learned potential's quench, last relaxed in r²SCAN+rVV10 by our DFT code.", "cubic_cell_side_angstrom": 11.048, "positions_angstrom": {"Hf": [[0.14, 1.34, 2.05], [3.39, 6.3, 2.65], [1.48, 9.07, 1.55], [9.3, 8.81, 3.72], [4.43, 9.37, 0.36], [1.24, 8.18, 4.7], [3.62, 3.43, 8.54], [1.29, 3.77, 0.21], [9.73, 7.88, 7.39], [1.46, 5.85, 7.63], [3.03, 1.24, 3.07], [6.47, 6.98, 5.42], [2.23, 8.97, 8.22], [0.44, 2.79, 8.12], [1.17, 4.83, 4.54], [4.39, 3.81, 5.53], [9.76, 6.67, 0.19]], "O": [[7.97, 7.58, 0.43], [0.67, 4.04, 6.5], [3.01, 7.74, 1.04], [9.62, 3.43, 8.92], [1.76, 4.4, 9.11], [7.78, 5.81, 3.89], [0.71, 2.19, 10.06], [8.46, 5.63, 9.78], [5.22, 7.8, 10.44], [10.89, 1.15, 7.09], [1.04, 1.14, 3.77], [0.66, 7.78, 7.83], [10.09, 4.69, 4.04], [7.96, 4.65, 7.37], [10.82, 3.2, 1.49], [5.0, 10.95, 10.22], [10.27, 5.83, 7.81], [7.37, 9.84, 10.25], [2.82, 8.27, 3.48], [6.75, 0.68, 2.99], [3.45, 10.85, 4.32], [8.09, 2.16, 6.36], [11.05, 8.21, 0.5], [3.52, 2.53, 10.37], [8.56, 9.82, 1.98], [8.92, 10.89, 4.2], [1.47, 6.41, 5.69], [9.63, 7.14, 2.62], [0.89, 10.46, 8.66], [5.97, 5.1, 5.72], [9.64, 0.38, 9.43], [4.81, 4.72, 9.58], [4.69, 2.15, 2.28], [6.89, 0.64, 8.3], [3.05, 10.55, 1.53], [7.04, 3.19, 2.04], [5.09, 6.97, 3.76], [4.96, 8.18, 6.12], [3.18, 4.77, 4.05], [5.88, 10.5, 5.79], [10.2, 8.01, 5.32], [3.15, 2.31, 4.86], [2.31, 1.92, 7.88], [3.2, 4.71, 6.91], [2.75, 4.92, 0.99], [3.69, 10.24, 7.39], [1.97, 1.97, 1.4], [9.09, 1.27, 1.83], [5.07, 5.73, 1.39], [1.26, 6.25, 3.16], [6.05, 2.83, 4.46], [5.97, 9.35, 8.25], [7.74, 7.44, 7.02], [8.83, 5.16, 1.55], [2.91, 7.05, 8.48], [0.45, 10.8, 0.82], [11.04, 5.23, 10.86], [7.35, 8.4, 4.18], [6.93, 2.91, 10.42], [5.58, 9.05, 1.93], [2.69, 9.45, 10.15], [0.28, 9.24, 3.21], [9.41, 8.1, 9.39], [9.59, 9.96, 7.24], [1.65, 9.46, 6.09], [5.04, 2.83, 7.25]], "Si": [[5.1, 9.62, 6.9], [8.27, 0.18, 2.72], [9.19, 5.63, 3.06], [9.11, 4.91, 8.47], [6.32, 10.61, 9.33], [10.49, 11.01, 8.15], [6.16, 2.23, 2.97]], "Y": [[9.47, 9.83, 10.91], [7.89, 3.95, 5.28], [6.64, 7.09, 2.05], [2.28, 0.68, 10.43], [4.85, 9.29, 3.93], [7.15, 7.62, 9.44], [2.19, 0.6, 6.04], [3.63, 6.34, 10.43], [5.15, 3.61, 0.48], [7.91, 0.13, 6.26], [7.01, 2.8, 8.29], [8.72, 3.23, 0.51]]}}, "density": {"method": "The volume that VASP's r²SCAN+rVV10 gave after the learned potential's quench.", "known_error": "It was 4% from the measured density (root mean square) in 45 oxide glasses and dense films.", "g_per_cm3": 6.59}, "thermal_conductivity": {"method": "Calculated by the harmonic theory of Allen and Feldman, in r²SCAN+rVV10 without spin, by our plane-wave PAW DFT code. That relaxed the cell's atoms again at its volume, to 0.003 eV/Å, and found its force constants by perturbation theory, at 500 eV and Γ. They were interpolated to 4×4×4 wavevectors, with the long-ranged forces of the Born charges. A mode's diffusivity sums its couplings to the others by the heat flux, and we gave that sum's delta function a Gaussian's standard deviation of 1.1 meV, which is four spacings of the lower half of the modes. The modes have Bose–Einstein statistics, and the structure is frozen at every temperature. Anharmonicity, the long free paths of sound waves, any electrons' heat and a film's interfaces are left out.", "known_error": "It usually reads low, and it failed its check on films. For about 55 bulk oxide glasses at room temperature, it gave a median 0.8 of the measured value, and 0.65 to 1.1 for eight in ten. About a quarter of those were measured as diffusivities, which we multiplied by our own heat capacities. For 19 oxide and nitride films the median was 0.8 too, but that range was 0.5 to 1.6, and it predicted the changes between one laboratory's films no better than assuming none. In–Zn and In–Ga–Zn oxides read 0.45 to 0.75, and no oxide of Hf or Zr could be checked. Other temperatures are nearly unchecked, and the cold values can be much lower still, as Si₃N₄'s was at 100 K.", "at_300_k_w_per_m_k": 0.76, "along_x_y_and_z_at_300_k_w_per_m_k": [0.765, 0.734, 0.78], "by_temperature_w_per_m_k": {"100 K": 0.403, "150 K": 0.542, "200 K": 0.641, "250 K": 0.71, "300 K": 0.76, "400 K": 0.821, "500 K": 0.856, "600 K": 0.877}}, "dielectric_response": {"method": "Perturbation theory in r²SCAN+rVV10 by our DFT code, on a shifted 2×2×2 mesh, with the ions' part from the harmonic modes at Γ. One soft mode can dominate that part in a cell.", "known_error": "These weren't themselves checked against measurements. In 356 oxide cells both constants were a median 2% above those of a method in VASP, whose static constant erred by about 25% against measured oxides. That one was 1.6 to 1.8 times too high for five of nine films with much La or Zr, and only 0.4 to 0.6 of the four highest measured constants, those of Nb₂O₅, SrTa₂O₆, LaLuO₃ and a bismuth borate.", "electronic_dielectric_constant": 3.73, "static_dielectric_constant": 15.8, "mean_born_charges_e": {"Hf": 4.81, "O": -2.28, "Si": 3.28, "Y": 3.83}}, "run_times": ["r²SCAN+rVV10 relaxation, perturbation theory with a field and Allen–Feldman sums in our DFT code (102 atoms): 741 s on 16 vCPUs (AMD EPYC)."]}